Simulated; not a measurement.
{"formula": "Ca2MnPt4Ga3", "space_group": "P-4m2", "property": "altermagnetism and spin splitting", "method": {"name": "r²SCAN", "program": "dft", "known_error": "Its classing of a given order agreed with a second analysis for all 137 antiferromagnets in our tests, so it is as sure as the calculated order and structure."}, "notes": ["In the calculated order, spins are opposed in all of the Mn–Mn pairs at 4.12 Å and in none at 5.83 Å. The real crystal's pattern can be another.", "The values leave out spin–orbit coupling.", "The remaining notes are on the crystal's structure and ground state.", "r²SCAN can give a metal moments that are too large, or that the real one lacks, and can choose the wrong order."], "structure": {"cell": {"a": 4.125, "c": 10.948}, "sites": [["Ca", "2g", 0, 0.5, 0.2534], ["Mn", "1a", 0, 0, 0], ["Pt", "1c", 0.5, 0.5, 0.5], ["Pt", "1d", 0, 0, 0.5], ["Pt", "2g", 0, 0.5, 0.8594], ["Ga", "1b", 0.5, 0.5, 0], ["Ga", "2g", 0, 0.5, 0.6328]], "relaxed_in": "r²SCAN", "starting_structure": "a calculated one from the Alexandria database"}, "values": {"is_altermagnet": false, "largest_spin_moment_within_a_sphere_μB": 3.98}, "ground_state": {"method": "r²SCAN", "program": "dft", "energy_above_hull_meV_per_atom": 9, "magnetic_order": "antiferromagnetic"}, "notes_on_the_results": {"notes": ["It isn't an altermagnet, since a translation takes one spin's atoms to the other's, which makes the two spins' bands the same at every k-point. None of the orders that were searched is one."]}}